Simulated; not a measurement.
{"property": "segregation of a dopant, solute or vacancy to a planar fault", "host": "Al", "host_structure": "fcc", "fault": "intrinsic stacking fault on (1 1 1)", "guest": "Be on a site of Al", "series": ["Guests on sites of Al at the intrinsic stacking fault on (1 1 1) in fcc Al"], "definition": "A segregation energy is that of the cell with the guest at a site, less that with it at the reference, 12.7 Å from the fault's middle. A negative one means that the fault binds the guest.", "method": "r²SCAN in VASP 6.6.1, with plane waves and PAW, in a fixed periodic cell of 132 sites, in which the faults lie 25 Å apart and the guest 9.8 Å from its images. The learned potential PET-MAD, which knows no charge, relaxed 15 starts, with the guest or its neighbours pushed off each site. r²SCAN relaxed every atom, from each ideal site, with no shake to break a start's symmetry. It took the PAW files Al and Be, and our own optimiser moved the atoms. Any Bader charges are critic2's, on VASP's grid, and any moments are within the PAW spheres. The plane waves had a cutoff of 350 eV, with Gaussian smearing of 0.2 eV, and energies are taken to zero width. It was relaxed on 4×4×1 k-points, and its energy is on 10×10×3. Each final structure was run with and without spin, on the coarser mesh, and the lower state kept. PBEsol and RPBE repeated the main sites as single points on r²SCAN's structures, at 350 and 350 eV. The structures were scaled by 1.007 for PBEsol and 1.018 for RPBE, which brings the pure host to that functional's own volume. There is no spin–orbit coupling, and no vibration or temperature. Neighbours are listed out to 3.44 Å, or to 1.22 times the nearest one's distance if that is more. The clean fault's and the perfect crystal's values are from smaller cells, with their own meshes and cutoffs.", "known_errors": "No segregation energy has been checked directly. The changes that they imply in an intrinsic fault's energy missed their check against four measured alloys of Cu and Ag, with 5 to 10% of solute: all fell, as measured, but the median error was 75% (8 mJ/m²), and the three of Cu fell too far. Wider or longer cells, or denser k-meshes, moved the energies of ten substitutional solutes in nonmagnetic elemental metals by 0.005 eV (5%) on average, and at most by 0.02. Larger cells weren't tried in compounds. A search with three times the starts and no symmetry changed one of 13 cases drawn at random, none of them an interstitial, by over 0.01 eV. That was Ni in TiN, by 0.06, which can leave its site in several directions. A metal's expansion is an estimate, corrected by the finer mesh's stress and a guessed stiffness, and can differ by 0.05 Å from its relaxed structure's. Any checks and tests that are quoted were made in another program, our DFT code, on like cells. On six nonmagnetic solutes in metals, the two programs' segregation energies differed on average by 0.005 eV (6%) in r²SCAN, and 0.006 (9%) in PBEsol and RPBE.", "segregation_energy_on_the_site_nearest_the_fault's_middle_eV": {"r2SCAN": 0.042, "PBEsol": 0.054, "RPBE": 0.054}, "agreement": "The methods agree on the sign. They span 0.012, or 24% of their mean size.", "lowest_site_near_the_fault": {"height_ang": -5.78, "segregation_energy_eV": {"r2SCAN": -0.006, "PBEsol": -0.012, "RPBE": -0.013}}, "sites": [{"height_ang": -1.17, "segregation_energy_eV": {"r2SCAN": 0.042, "PBEsol": 0.054, "RPBE": 0.054}, "r2SCAN": {"without_the_guest": {"stacking": "hexagonal", "neighbours_ang": "6 Al at 2.821, 3 Al at 2.832, 3 Al at 2.846"}, "neighbours_ang": "3 Al at 2.740, 6 Al at 2.773, 3 Al at 2.821", "move_off_the_site_ang": 0.04, "bader_charge_e": 0.3, "segregation_on_the_coarser_mesh_eV": 0.056}}, {"height_ang": -3.48, "segregation_energy_eV": {"r2SCAN": 0.029, "PBEsol": 0.025, "RPBE": 0.022}, "r2SCAN": {"without_the_guest": {"stacking": "cubic", "neighbours_ang": "3 Al at 2.816, 6 Al at 2.821, 3 Al at 2.832"}, "neighbours_ang": "3 Al at 2.731, 6 Al at 2.772, 3 Al at 2.809", "move_off_the_site_ang": 0.04, "bader_charge_e": 0.4, "segregation_on_the_coarser_mesh_eV": 0.037}}, {"height_ang": -5.78, "segregation_energy_eV": {"r2SCAN": -0.006, "PBEsol": -0.012, "RPBE": -0.013}, "r2SCAN": {"without_the_guest": {"stacking": "cubic", "neighbours_ang": "3 Al at 2.816, 9 Al at 2.821"}, "neighbours_ang": "3 Al at 2.760, 9 Al at 2.773", "move_off_the_site_ang": 0.01, "bader_charge_e": 0.4, "segregation_on_the_coarser_mesh_eV": -0.004}}, {"height_ang": -10.39, "segregation_energy_eV": {"r2SCAN": -0.002}, "r2SCAN": {"without_the_guest": {"stacking": "cubic", "neighbours_ang": "12 Al at 2.822"}, "neighbours_ang": "6 Al at 2.768, 6 Al at 2.773", "move_off_the_site_ang": 0.0, "bader_charge_e": 0.4, "segregation_on_the_coarser_mesh_eV": 0.0}}, {"height_ang": -12.69, "role": "the reference", "stands_at_eV": 0.0, "r2SCAN": {"without_the_guest": {"stacking": "cubic", "neighbours_ang": "12 Al at 2.822"}, "neighbours_ang": "6 Al at 2.768, 6 Al at 2.773", "move_off_the_site_ang": 0.0, "bader_charge_e": 0.4}}], "change_in_the_fault's_energy_for_each_percent_of_those_sites_mJ_per_m2": {"about": "It's an estimate for dilute guests spread at random, with no segregation. One part sums the energies on the 6 atomic planes of Al nearest the fault, and is uncertain by about 0.7, from the reference alone. The other is from the clean fault's energies in our DFT code under biaxial strains of ±2%, as each per cent changes the lattice by −0.131%, taken as alike along all axes.", "r2SCAN": 3.0, "its_parts": {"from_the_sites": 3.0, "from_the_lattice": 0.0}}, "relaxation_volume_at_the_reference_from_the_cell's_pressure_r2SCAN_ang3": -6.2, "clean_fault_r2SCAN": {"energy_mJ_per_m2": 161, "expansion_along_the_normal_ang": 0.05, "volume_for_each_site_ang3": 15.9}, "perfect_crystal_r2SCAN": {"space_group": "Fm-3m (225)", "unstrained_cell_to_which_the_indices_refer": {"a_ang": 3.989, "b_ang": 3.989, "c_ang": 3.989, "alpha": 90.0, "beta": 90.0, "gamma": 90.0}, "bulk_modulus_at_fixed_shape_and_sites_GPa": 93}, "structures_r2SCAN": {"about": "The atoms are those nearest the guest, in Å from it, with z along the fault's normal.", "cell_ang": [[8.462, -4.885, 0.0], [0.0, 9.771, 0.0], [0.0, 0.0, 25.387]], "at_a_height_of_-1.17_ang": ["Be 0.000 0.000 0.000", "Al 1.387 0.801 -2.223", "Al 0.000 -1.601 -2.223", "Al -1.387 0.801 -2.223", "Al 1.383 2.403 0.046", "Al 2.773 -0.004 0.046", "Al -1.390 -2.399 0.046", "Al 1.390 -2.399 0.046", "Al -2.773 -0.004 0.046", "Al -1.383 2.403 0.046", "Al 1.386 0.800 2.324", "Al 0.000 -1.600 2.324", "Al -1.386 0.800 2.324", "Al -2.824 -1.631 -2.261", "Al 2.824 -1.631 -2.261", "Al 0.000 3.261 -2.261", "Al -2.822 -1.629 2.365", "Al 2.822 -1.629 2.365", "Al 0.000 3.258 2.365", "Al 0.000 0.000 4.662", "Al -1.408 -0.813 -4.547", "Al 0.000 1.626 -4.547", "Al 1.408 -0.813 -4.547", "Al 2.813 3.252 -2.252", "Al 4.223 0.810 -2.252", "Al -1.410 -4.062 -2.252", "Al 1.410 -4.062 -2.252", "Al -4.223 0.810 -2.252", "Al -2.813 3.252 -2.252", "Al 4.230 2.442 0.048"], "at_the_reference": ["Be 0.000 0.000 0.000", "Al 1.385 0.800 -2.260", "Al -1.385 -0.800 2.260", "Al 1.385 -0.800 2.260", "Al 0.000 -1.599 -2.260", "Al 0.000 1.599 2.260", "Al -1.385 0.800 -2.260", "Al 1.387 2.402 0.000", "Al 2.773 0.000 0.000", "Al -1.387 -2.402 0.000", "Al 1.387 -2.402 0.000", "Al -2.773 0.000 0.000", "Al -1.387 2.402 0.000", "Al 2.824 1.630 2.300", "Al -2.824 -1.630 -2.300", "Al 0.000 -3.260 2.300", "Al 2.824 -1.630 -2.300", "Al -2.824 1.630 2.300", "Al 0.000 3.260 -2.300", "Al 1.408 0.813 4.590", "Al -1.408 -0.813 -4.590", "Al 0.000 -1.626 4.590", "Al 1.408 -0.813 -4.590", "Al -1.408 0.813 4.590", "Al 0.000 1.626 -4.590", "Al -4.223 -0.810 2.294", "Al 2.814 3.252 -2.294", "Al -2.814 -3.252 2.294", "Al 4.223 0.810 -2.294", "Al -1.410 -4.063 -2.294"]}, "run_times": ["r²SCAN relaxation of the perfect crystal, in VASP (1 atoms): 258 s on 16 vCPUs (AMD EPYC).", "r²SCAN relaxation of a fault, with single points of it and of the perfect crystal, in VASP (11 atoms): 968 s on 32 vCPUs (AMD EPYC).", "a search of a guest's sites and forms on the learned potential PET-MAD (132 atoms): 57 s on 16 vCPUs (AMD EPYC).", "r²SCAN runs of the wide cell without a guest, in VASP, 2 runs (132 atoms): 2,610 to 4,060 s each on 32 vCPUs (AMD EPYC).", "r²SCAN relaxation and single point of a guest at one site, in VASP, 5 runs (132 atoms): 2,731 to 5,400 s each on 32 vCPUs (AMD EPYC).", "PBEsol search for the perfect crystal's volume, in VASP (1 atoms): 50 s on 16 vCPUs (AMD EPYC).", "PBEsol single points on r²SCAN's structures, in VASP, 4 runs (132 atoms): 1,597 to 3,378 s each on 32 vCPUs (AMD EPYC).", "RPBE search for the perfect crystal's volume, in VASP (1 atoms): 55 s on 16 vCPUs (AMD EPYC).", "RPBE single points on r²SCAN's structures, in VASP, 4 runs (132 atoms): 1,484 to 2,426 s each on 32 vCPUs (AMD EPYC, Intel Xeon)."]}